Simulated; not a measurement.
{"formula": "C17H12N2O", "space_group": "P-1", "property": "band gap", "method": {"name": "HSE06, without phonons or spin–orbit coupling, but for the values that name the coupling", "program": "dft", "known_error": ""}, "notes": ["HSE06's band edges were sought on its k-mesh, at points where the ground state's bands lie at or near their edges, and where its own levels pointed to a narrower gap. So a place that symmetry doesn't fix is usually taken from those bands, and is only rough.", "Coordinates of k are in the reciprocal axes of the conventional cell."], "values": {"band_gap_eV": 2.78, "gap_type": "indirect, but nearly direct", "valence_top_at": "Γ", "conduction_bottom_at": "near k = (0.17, −0.44, 0)", "least_direct_gap_eV": 2.8, "least_direct_gap_at": "zone-boundary point k = (0, 0.5, 0)", "band_gap_with_spin_orbit_eV": 2.78}, "structure": {"cell": {"a": 6.569, "b": 9.601, "c": 10.144, "alpha": 101.88, "beta": 92.54, "gamma": 94.45}, "sites": [["C", "2i", -0.0177, 0.0827, 0.1799], ["C", "2i", 0.0173, 0.1876, 0.1057], ["C", "2i", 0.1442, 0.0109, 0.2171], ["C", "2i", 0.2139, 0.2217, 0.0685], ["C", "2i", 0.2308, 0.2385, 0.6143], ["C", "2i", 0.2321, 0.3029, 0.5053], ["C", "2i", 0.2427, 0.3232, 0.7451], ["C", "2i", 0.2462, 0.3291, 0.9821], ["C", "2i", 0.2461, 0.453, 0.5213], ["C", "2i", 0.2479, 0.5048, 0.3993], ["C", "2i", 0.2572, 0.4732, 0.7644], ["C", "2i", 0.259, 0.5366, 0.6537], ["C", "2i", 0.2637, 0.6406, 0.3751], ["C", "2i", 0.2643, 0.6553, 0.2387], ["C", "2i", 0.2823, 0.7696, 0.4737], ["C", "2i", 0.3408, 0.0435, 0.18], ["C", "2i", 0.3757, 0.1492, 0.106], ["H", "2i", 0.1081, 0.7585, 0.9279], ["H", "2i", 0.1703, 0.9444, 0.7917], ["H", "2i", 0.1249, 0.4016, 0.9921], ["H", "2i", 0.1163, 0.929, 0.2749], ["H", "2i", 0.2236, 0.1233, 0.6013], ["H", "2i", 0.2233, 0.237, 0.4043], ["H", "2i", 0.2353, 0.421, 0.3083], ["H", "2i", 0.267, 0.5394, 0.8652], ["H", "2i", 0.2701, 0.6522, 0.6705], ["H", "2i", 0.395, 0.391, 1.0053], ["H", "2i", 0.4661, -0.0134, 0.2087], ["H", "2i", 0.4722, 0.8262, 0.9256], ["O", "2i", 0.2392, 0.2505, 0.844], ["N", "2i", 0.2653, 0.664, 0.1264], ["N", "2i", 0.2976, 0.8773, 0.5513]], "relaxed_in": "r²SCAN+rVV10", "starting_structure": "a measured one from the Crystallography Open Database"}, "ground_state": {"method": "r²SCAN+rVV10", "program": "dft", "energy_above_hull_meV_per_atom": 268, "band_gap_eV": 2.13, "magnetic_order": "none"}, "notes_on_the_results": {"notes": ["Spin–orbit coupling doesn't change the gap in r²SCAN on this structure, and so is taken not to change HSE06's.", "The remaining notes are on the crystal's structure and ground state.", "Its volume ends 8% smaller than in the measured structure from which it began. The calculation leaves out thermal and zero-point expansion."]}, "run_times": {"this_property": ["HSE06 single point with band energies (64 atoms, 18 k-points, bands at 7 k-points): 39 s on 32 vCPUs (Intel Xeon).", "r²SCAN single point, 2 runs (64 atoms): 4 s (18 k-points) and 80 s (72 k-points) on 16 vCPUs.", "r²SCAN single point with band energies, 2 runs (64 atoms, 18 k-points): 23 s (bands at 81 k-points) and 26 s (bands at 45 k-points) on 16 vCPUs (Intel Xeon).", "r²SCAN+SOC single point with band energies (64 atoms, 18 k-points, with a search for the band edges over many further k-points): 27 s on 16 vCPUs (Intel Xeon).", "Together these used 63 vCPU-minutes.", "Of these, the runs added for a study of the band edges with spin–orbit coupling (methods run: r²SCAN, r²SCAN+SOC) used 43 vCPU-minutes.", "A calculation may also rest on runs that weren't added for it."]}}